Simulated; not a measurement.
{"formula": "Ba3HfF10", "space_group": "Cmcm", "property": "point defect", "of": {"defect": "Sm on Ba's site", "site": ["Ba", "4c", 0, 0.1117, 0.25]}, "method": {"name": "r²SCAN supercell at one k-point, searched from several starting structures in PBEsol, corrected for its size, and set against HSE06's band edges, with the 4f electrons of Sm held in the core, as many as Sm³⁺ has", "program": "VASP 6.6.1, with our DFT code for the band edges and the permittivity, and pydefect 0.10.1 for the correction", "known_error": "This sort of defect wasn't checked systematically, but donors' levels deeper than 0.1 eV were 0.4 eV from measured ones on average, and anion vacancies' 0.6 eV; any level at which the 4f shell of Sm gains or loses an electron is missing, and so is any charge that needs one; formation energies were 0.5 eV off for Schottky and Frenkel pairs, nearly all in halides, and a like calculation of neutral oxygen vacancies was 0.8 eV off."}, "notes": ["The remaining notes are on the crystal's structure and ground state.", "The gap of a halide in r²SCAN is typically 25 to 35% too narrow, by our tests."], "caution": "Some of these results are doubtful; see the notes after them.", "structure": {"cell": {"a": 10.964, "b": 13.302, "c": 6.084}, "sites": [["Ba", "4c", 0, 0.1117, 0.25], ["Ba", "8g", 0.2133, 0.3884, 0.25], ["Hf", "4c", 0, 0.68, 0.25], ["F", "8e", 0.1387, 0, 0], ["F", "8f", 0, 0.3976, 0.0394], ["F", "8g", 0.1621, 0.5961, 0.25], ["F", "16h", 0.1165, 0.2315, 0.5412]], "relaxed_in": "r²SCAN", "starting_structure": "a guess, made by putting other elements into another crystal's structure, and relaxing or resizing it with learned potentials"}, "values": {"host_band_gap_eV": 8.95, "stable_charges": [1, 0, -2, -3], "further_charges_may_be_stable": true, "transition_levels": [{"charges": "+1/0", "above_valence_band_eV": 7.93, "below_conduction_band_eV": 1.03}, {"charges": "0/-2", "above_valence_band_eV": 8.26, "below_conduction_band_eV": 0.7}, {"charges": "-2/-3", "above_valence_band_eV": 8.93, "below_conduction_band_eV": 0.03}], "formation_energy_with_fermi_level_at_valence_band_top_eV": {"+1": -6.01, "0": 1.92, "-1": 10.26, "-2": 18.43, "-3": 27.35}, "formation_energy_with_fermi_level_in_mid_gap_eV": -1.53, "growth_for_these_energies": {"favours_the_defect": "most", "chemical_potentials_from_elements_at_0_K_eV": {"Sm": -2.15, "Ba": -1.83}, "in_equilibrium_with": ["elemental Hf", "solid BaF₂ from the Materials Project", "solid Ba₂HfF₈ (structure by analogy)", "solid Ba₄Sm₃F₁₇ (structure by analogy)"]}, "unpaired_electrons_outside_4f_shells": {"+1": 0, "0": 1, "-2": 1, "-3": 0}, "capture_of_a_carrier": {"charge_before": 0, "captures": "hole", "zero_phonon_line_eV": 7.93, "relaxation_energy_eV": 1.55, "mean_phonon_energy_meV": 42, "huang_rhys_factor": 37.0, "classical_barrier_to_nonradiative_capture_eV": 6.53, "emission_peak_if_radiative_eV": 6.37, "emission_width_at_300_K_eV": 0.73}}, "ground_state": {"method": "r²SCAN", "program": "our DFT code", "energy_above_hull_meV_per_atom": 4, "magnetic_order": "none"}, "notes_on_the_results": {"notes": ["Charges from +1 to −3 were calculated, in a supercell of 56 atoms whose images lie 10.6 Å apart. There, at one mean-value k-point, away from Γ, VASP relaxed 20 defect structures with PBEsol, and then, with r²SCAN, the best at each charge that the defect held. A relaxation stops, often at its first step in the second functional, once it is predicted to gain under 4 meV more in the first or 8 meV in the second, and that gain is counted. One that runs out of steps may have up to 50 meV left. The size correction (after Kumagai and Oba) uses a static permittivity of 8.1 to 13.9 by axis. Of two sites it is on the one that is lowest at a charge of +1, by 0.46 eV in PBEsol. Its other charges were started only there, and on another site its levels may differ.", "Aligned by the mean electrostatic potential, HSE06's valence-band top lies 1.06 eV below r²SCAN's, and its conduction-band bottom 0.57 eV above r²SCAN's, whose gap is 7.33 eV with the supercell's settings. These values leave out spin–orbit coupling, which hardly changes the ground state's gap. Unless it is said below, a deep level stays put while those edges move, so its depth changes by that edge's shift.", "The level (0/−2) takes more than one electron at once, but there the charge −1 lies 0.08 eV higher, so near that a negative U isn't shown.", "At a charge of +1, it has 8 F at 2.31 to 2.49 Å, where Ba had 8 F at 2.61 to 2.70 Å. At a charge of 0, with one unpaired electron and 78% of the atoms' spin on one Hf, it has 8 F at 2.33 to 2.52 Å, where Ba had 8 F at 2.61 to 2.70 Å. At a charge of −2, with one unpaired electron and 76% of the atoms' spin on one Hf, it has 6 F at 2.28 to 2.78 Å, where Ba had 8 F at 2.61 to 2.70 Å (of which 2 F are now 2.98 Å away), and lies 0.4 Å off the site. At a charge of −3, it has 6 F at 2.27 to 2.83 Å, where Ba had 8 F at 2.61 to 2.70 Å (of which 2 F are now 3.09 Å away), and lies 0.5 Å off the site.", "The competing phases have Sm only as trivalent, so a real phase with another valence could raise the defect's least cost. These energies put the crystal 4 meV per atom above its competing phases of other formulas, which is within the functional's error, so it is taken as level with them, which narrows the chemical potentials' range or fixes them.", "At a charge of 0 the defect can capture a hole from the valence-band top, which frees 7.93 eV. The atoms then move, by 3.2 amu^½ Å in mass-weighted distance, and give 1.55 eV to phonons, so the emission peaks at 6.37 eV. Of that relaxation, 0.50 eV is the correction for the cell's size, mostly for the ions' polarisation beyond it. The motion and its forces are only those within the cell. By the forces that set off that motion, the phonons' mean energy is 42 meV, and so the Huang–Rhys factor is 37. That makes the band 0.60 eV wide at half its height in the cold, and 0.73 eV at 300 K. The two states' parabolas cross 6.5 eV up, which is the classical barrier to capture without light. Any error in HSE06's gap passes into these energies. Stiff modes rule the phonons' mean energy, so the Huang–Rhys factor is a lower bound. This isn't the light of a transition within Sm's own d or f shells, which wasn't calculated. The hole is taken from its band's edge, though by this method it first traps itself in this crystal, by 1.91 eV, which would lower the zero-phonon line by as much. In our tests in GaN, this method's emission peaks were 0.15 to 0.9 eV too low.", "The 4f electrons of Sm are held in the core, so any band edge, level or trapping that they would bring is left out. That near the conduction-band bottom, and at so high a charge, (−2/−3) may not lie in the gap at all, given the error of the correction for the cell's size.", "F₂ is taken as no richer than at 1000 K and 1 bar, and all else is at 0 K. With the Fermi level less than 6.01 eV above the valence-band top its energy is below zero, so it would form until it had pushed the Fermi level back.", "The level (−2/−3) lies inside r²SCAN's own conduction band, and would leave the gap if it moved with that edge to HSE06's. By this method, the last electron at a charge of −2 and −3 is bound hardly more deeply, if at all, than one that traps itself in the perfect crystal, which gains 1.39 eV with its self-interaction avoided. So it may belong or pass to the host, and those charges may not be stable. Only the nearest neighbours are listed, so longer bonds may be left out. HSE06 often makes so wide a gap too narrow, by a few tenths of an eV or, in the widest, by over 2 eV, so levels may lie further from one edge or both than is given, and one just inside the true gap may be missed. The edges' error also passes into the formation energies of charged states, and of those with a shallow or localised carrier."]}, "run_times": {"this_property": ["Our DFT code, r²SCAN single point (28 atoms, 24 k-points): 13 s on 4 vCPUs (AMD EPYC).", "Our DFT code, HSE06 single point with band energies (28 atoms, 3×3×3 k-mesh, bands at 1 k-point): 2.8 min on 16 vCPUs (AMD EPYC).", "Our DFT code, r²SCAN single point with band energies (28 atoms, 54 k-points, bands at 4 k-points): 26 s on 4 vCPUs (AMD EPYC).", "Our DFT code, r²SCAN DFPT Γ-point phonons, permittivity and Born charges with their ground state (28 atoms, 24 k-points, further k-points of its own for the field's response): 64 s on 16 vCPUs (AMD EPYC).", "pydefect, finite-size charge corrections, 23 runs: 1 to 4 s each on 4 vCPUs (AMD EPYC), summing to 56 s.", "Its runs, timed or not, include those on the perfect crystal, and any on an element, but not those behind its hull of competing phases."]}}